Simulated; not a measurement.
{"material": "amorphous HfAl₂O₅", "defect": "Ce in place of Hf", "method": "These results are calculated by density functional theory, in the hybrid HSE06 unless a key names another functional. The film is modelled by 6 periodic cells, with no surface, which were chosen from 8 for a low energy and a wide gap. First the learned potential PET-MAD-S 1.6 quenched them from the melt at about 70 K/ps, with springs to keep hot anions from pairing. r²SCAN then aged each by keeping whichever of over 100 local disturbances lowered it, and r²SCAN+rVV10 relaxed it to zero stress. Plain r²SCAN then relaxed its atoms once more. Each site is a random Hf atom of a cell. The film only relaxes about the defect, and isn't melted or annealed with it, so an impurity that was there during growth may be bonded otherwise. Our plane-wave PAW DFT code relaxed each charge at fixed volume and spin, first in r²SCAN (500 eV) from distorted starts and from the neighbouring charges' structures, and then in HSE06 (450 eV) from the best of those, at the k-point (¼, ¼, ¼), with Γ too for the band edges. Spin–orbit coupling and zero-point motion are left out. Charged cells have Kumagai and Oba's correction, and vertical levels that of Gake et al., both in our own code, with the film's dielectric constants from perturbation theory in r²SCAN, at Γ in one to three of its cells.", "known_error": "In our tests, mostly on vacancies, H and main-group guests in oxides and nitrides, a site's thermodynamic level in HSE06 moved by 0.05 eV in VASP at the same structures (root mean square), by 0.2 in a cell four times as large, and by 0.2 with 60% more starts, which moved a mean of six sites by 0.1. Most hardly moved, and a few by 1 eV or more. Those starts moved HSE06's vertical levels by 0.4 eV, and formation energies in both HSE06 and r²SCAN by 0.2, apart from two sites in Si₃N₄. Where we compared them, HSE06's gaps of such cells lay from about 1.5 eV under measured ones (SiO₂ and AlN) to about 1 over (Nb₂O₅), so whether a level near an edge is in a real film's gap isn't settled.", "check_against_measurements": "In HSE06, eleven vertical levels in amorphous oxides were 0.9 eV from measured absorption, photoemission and detrapping energies (root mean square), which misses our bar of 0.6, though an absorption also has the attraction that these leave out. The error in a change was 1.2 eV, against 2.1 for predicting none. HSE06's thermodynamic levels in two silicate glasses failed against redox potentials in melts: under 80% of pairs were in order, and changes were worse than predicting none. A melt compensates each charge and these cells don't, and the errors follow the defect's charge, by about 1 eV for each unit.", "definitions": "A level is the Fermi level at which two relaxed charges are equal in energy, whatever barrier lies between them. A vertical level keeps the atoms of its first charge, and has no attraction between electron and hole. Each method's edges are its own highest filled and lowest empty levels of the same cell with nothing added. They can be tail states, and they and the film's own traps can lie on the miscoordinated atoms that a fast quench leaves. U is the level at which a charge gains an electron less that at which it loses one. It is given only at sites where every carrier is on or beside the defect, and the spin on the Ce changes in both steps with no bond between anions made or broken, so its mean needn't be the difference of the mean levels. A carrier counts as spread if under about half of it lies in a sphere of 15 atoms' volume. So small a cell can't hold a shallow, hydrogen-like state. A state with no unpaired electron is spin-restricted. Each method has its own state of each charge, which is the lowest that it found, except that one with a spread carrier has to be 0.7 eV lower to count, and one with a carrier trapped elsewhere 0.5 eV. Charges that weren't tried can be lower, as the film itself can trap further carriers. A bond is any contact within 0.45 Å of the covalent radii's sum that no third atom bridges at over 80°. Formation energies have the Fermi level at the method's own valence edge, and exchange atoms with fcc Ce and hcp Hf. They leave out what the glass itself gained, where undoing the defect shows a gain. If the Ce held all the change, its formal valence would be the charge plus 4. An atom's spin or share is that in its Voronoi cell.", "charges_tried": ["+1", "0", "−1"], "site": "6 of 6", "place_angstrom": [2.32, 0.38, 2.7], "bonds_of_the_Hf_that_was_there_in_r2scan": "O at 2.01, O at 2.02, O at 2.07, O at 2.10, O at 2.11, O at 2.25 Å", "the_host_cells_atoms_by_number_of_bonds_in_r2scan": {"Al": {"4": 12, "5": 16}, "Hf": {"5": 1, "6": 6, "7": 6, "8": 1}, "O": {"2": 1, "3": 59, "4": 10}}, "structure_before_relaxing_made_from_the_r2scan_host": {"lattice_angstrom": [[10.791, 0.1, -0.042], [0.098, 10.955, 0.252], [-0.041, 0.252, 10.757]], "positions_angstrom": {"Al1": [6.26, 1.24, 0.0], "Al2": [2.2, 8.17, 2.0], "Al3": [8.25, 2.68, 8.55], "Al4": [1.73, 4.39, 8.65], "Al5": [5.03, 7.85, 1.93], "Al6": [6.22, 3.87, 6.17], "Al7": [8.32, 8.06, 10.44], "Al8": [5.21, 2.36, 2.54], "Al9": [2.79, 6.66, 9.93], "Al10": [5.79, 10.55, 2.61], "Al11": [7.37, 8.32, 4.0], "Al12": [9.44, 3.88, 0.47], "Al13": [7.8, 1.38, 5.52], "Al14": [8.97, 5.98, 2.09], "Al15": [10.79, 7.15, 8.44], "Al16": [3.87, 10.4, 11.01], "Al17": [1.21, 5.73, 1.28], "Al18": [8.58, 11.52, 2.58], "Al19": [5.78, 8.23, 9.68], "Al20": [8.44, 5.61, 4.8], "Al21": [10.71, 4.69, 6.47], "Al22": [3.26, 4.06, 3.18], "Al23": [4.01, 8.1, 4.74], "Al24": [6.09, 8.08, 6.47], "Al25": [4.8, 5.66, 8.22], "Al26": [1.66, 9.48, 9.8], "Al27": [0.92, 7.46, 5.62], "Al28": [5.47, 5.59, 3.84], "Hf29": [10.23, 8.89, 2.64], "Hf30": [9.37, 9.44, 5.95], "Hf31": [7.17, 10.64, 8.34], "Hf32": [10.33, 0.57, 7.71], "Hf33": [10.05, 2.88, 3.55], "Hf34": [3.43, 1.25, 8.37], "Hf35": [2.83, 5.14, 5.9], "Hf36": [5.97, 4.76, 0.58], "Hf37": [10.67, 1.09, 0.13], "Hf38": [4.91, 0.54, 5.57], "Hf39": [1.71, 1.91, 5.59], "Hf40": [2.41, 3.09, 0.57], "Hf41": [7.77, 5.65, 8.47], "O42": [0.86, 5.72, 5.5], "O43": [2.72, 6.77, 0.94], "O44": [7.21, 1.45, 9.35], "O45": [5.57, 7.2, 4.8], "O46": [9.09, 5.53, 6.43], "O47": [10.81, 8.14, 6.98], "O48": [5.6, 0.9, 3.52], "O49": [2.68, 7.49, 5.71], "O50": [5.9, 4.79, 9.34], "O51": [7.29, 10.73, 6.12], "O52": [8.58, 4.13, 9.64], "O53": [1.34, 9.62, 2.91], "O54": [8.56, 1.6, 7.09], "O55": [5.67, 6.25, 2.12], "O56": [6.11, 2.66, 1.03], "O57": [10.48, 11.08, 5.95], "O58": [9.45, 4.78, 3.56], "O59": [13.15, 9.38, 0.61], "O60": [-0.23, 8.3, 4.61], "O61": [5.24, 0.49, 7.6], "O62": [3.12, 10.33, 9.27], "O63": [6.23, 6.52, 7.42], "O64": [3.43, 2.3, 2.33], "O65": [1.74, 5.21, 10.32], "O66": [4.63, 0.95, 10.21], "O67": [6.18, 8.89, 2.85], "O68": [10.48, 3.11, 5.49], "O69": [4.88, 9.38, 5.66], "O70": [2.99, 0.43, 4.6], "O71": [7.94, 4.74, 1.31], "O72": [0.72, 7.22, 2.28], "O73": [6.04, 8.93, 8.05], "O74": [3.65, 8.19, 3.02], "O75": [0.9, 1.64, 3.52], "O76": [6.84, 4.92, 4.86], "O77": [8.54, 1.55, 3.9], "O78": [2.66, 2.94, 9.29], "O79": [6.27, 2.23, 5.59], "O80": [9.27, 2.2, 1.54], "O81": [0.21, 5.32, 8.19], "O82": [8.55, 9.76, 3.69], "O83": [9.18, 7.19, 9.13], "O84": [7.08, 11.22, 1.61], "O85": [5.12, 3.91, 3.25], "O86": [10.29, 5.37, 1.04], "O87": [3.62, 1.88, 6.47], "O88": [7.38, 3.86, 7.48], "O89": [9.89, 10.69, 1.68], "O90": [5.02, 8.71, 0.38], "O91": [1.57, 3.71, 6.96], "O92": [3.66, 5.63, 4.08], "O93": [1.4, 7.78, 9.37], "O94": [8.26, 6.88, 3.54], "O95": [2.59, 3.49, 4.71], "O96": [9.1, 9.95, 7.92], "O97": [0.3, 10.55, 9.79], "O98": [7.71, 8.2, 5.74], "O99": [4.42, 7.06, 9.39], "O100": [9.05, 7.74, 1.29], "O101": [0.27, 3.23, 10.95], "O102": [1.8, 1.01, 0.75], "O103": [1.81, 4.34, 2.19], "O104": [6.94, 6.92, 10.24], "O105": [2.96, 5.63, 8.12], "O106": [7.37, 9.47, 10.03], "O107": [9.83, 1.94, 9.12], "O108": [1.49, 0.99, 7.46], "O109": [4.17, 10.64, 2.01], "O110": [4.07, 4.28, 0.65], "O111": [4.7, 4.6, 6.67], "Ce112": [2.32, 0.38, 2.7]}}, "gap_in_hse06_ev": 5.51, "gap_in_r2scan_ev": 4.44, "levels": [{"charges": "+1/0", "above_valence_edge_in_hse06_ev": 0.93, "below_conduction_edge_in_hse06_ev": 4.58, "above_valence_edge_in_r2scan_ev": 0.17, "notes_on_hse06": ["Here a carrier lies mainly on the film's atoms beyond the defect's first neighbours at charge +1, in a trap that the film has anyway or that the defect made."]}, {"charges": "0/−1", "above_valence_edge_in_hse06_ev": 3.02, "below_conduction_edge_in_hse06_ev": 2.49, "above_valence_edge_in_r2scan_ev": 2.61}], "vertical_levels": [{"from_charge": "0", "to_charge": "−1", "above_valence_edge_in_hse06_ev": 4.29, "below_conduction_edge_in_hse06_ev": 1.22}, {"from_charge": "−1", "to_charge": "0", "above_valence_edge_in_hse06_ev": 1.77, "below_conduction_edge_in_hse06_ev": 3.74}], "states_in_hse06": [{"charge": "+1", "unpaired_electrons": 1, "carriers": "some trapped elsewhere in the film", "lowest_of_the_charges_tried_at_fermi_levels": "below 0.93 eV", "formation_energy_in_r2scan_ev": 0.74, "correction_included_in_hse06_ev": 0.13, "bonds_of_the_added_Ce": "O at 2.11, O at 2.12, O at 2.23, O at 2.25, O at 2.26, O at 2.42, O at 2.93 Å", "atoms_with_most_spin": [{"atom": "O110", "spin": 0.83, "from_the_added_atom_angstrom": 4.9, "bonds": "Hf at 2.12, Hf at 2.18 Å"}, {"atom": "O56", "spin": 0.11, "from_the_added_atom_angstrom": 4.8, "bonds": "Al at 1.77, Al at 1.80, Hf at 2.19 Å"}], "other_minima": [{"uncorrected_energy_over_this_in_hse06_ev": 0.62, "unpaired_electrons": 1}, {"uncorrected_energy_over_this_in_hse06_ev": 0.73, "unpaired_electrons": 1, "carriers": "on or beside the defect"}], "unpaired_electrons_tried_in_either_method": [1], "starts": {"HSE06": 3, "r²SCAN": 9}, "largest_force_ev_per_angstrom": 0.025, "relaxed_positions_of_atoms_that_moved_over_0.15_angstrom": {"Hf36": [6.13, 4.89, 0.51], "O53": [1.25, 9.43, 3.0], "O56": [5.95, 2.75, 0.96], "O109": [4.3, 10.66, 1.9]}}, {"charge": "0", "unpaired_electrons": 0, "lowest_of_the_charges_tried_at_fermi_levels": "above 0.93 eV and below 3.02 eV", "formation_energy_in_r2scan_ev": 0.91, "bonds_of_the_added_Ce": "O at 2.12, O at 2.12, O at 2.24, O at 2.24, O at 2.24, O at 2.41, O at 2.87 Å", "unpaired_electrons_tried_in_either_method": [0], "starts": {"HSE06": 1, "r²SCAN": 8}, "largest_force_ev_per_angstrom": 0.033, "relaxed_positions_of_atoms_that_moved_over_0.15_angstrom": {"O53": [1.27, 9.42, 3.05], "O109": [4.33, 10.67, 1.91]}}, {"charge": "−1", "unpaired_electrons": 1, "carriers": "on or beside the defect", "lowest_of_the_charges_tried_at_fermi_levels": "above 3.02 eV", "formation_energy_in_r2scan_ev": 3.52, "correction_included_in_hse06_ev": 0.14, "bonds_of_the_added_Ce": "O at 2.23, O at 2.26, O at 2.33, O at 2.34, O at 2.39, O at 2.50, O at 2.82 Å", "atoms_with_most_spin": [{"atom": "Ce112", "spin": 0.99}], "unpaired_electrons_tried_in_either_method": [1], "starts": {"HSE06": 1, "r²SCAN": 8}, "largest_force_ev_per_angstrom": 0.048, "relaxed_positions_of_atoms_that_moved_over_0.15_angstrom": {"O53": [1.25, 9.25, 3.15], "O59": [13.14, 9.44, 0.76], "O60": [-0.43, 8.12, 4.68], "O70": [2.96, 0.44, 4.86], "O75": [0.86, 1.77, 3.69], "O87": [3.65, 1.98, 6.58], "O89": [10.04, 10.69, 1.8], "O102": [1.85, 1.05, 0.52], "O109": [4.4, 10.68, 1.87], "Ce112": [2.3, 0.2, 2.71]}}]}